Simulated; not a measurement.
{"formula": "Cu3Ag", "space_group": "Pmma", "property": "electron–phonon coupling and superconductivity", "method": {"name": "Harmonic phonons and their coupling to the electrons by linear response in r²SCAN, without spin–orbit coupling, and then the isotropic Eliashberg equations, with an assumed μ* of 0.13, the conventional value (arXiv:cond-mat/9604124), which we take at the phonons' root mean square energy", "program": "dft", "known_error": "In our tests on 39 superconductors it gave 0.3 to 5.5 times the measured transition temperature, and typically 1.3 times, on 20 its λ was typically 1.5 times the value inferred from experiment, and a few metals that hardly superconduct, or don't, got transitions of up to 12 K."}, "notes": ["The mesh of phonons stands for a supercell 11 Å wide. The electrons' smearing of 0.4 eV, with which the phonons were calculated, can hide a weak charge-density wave. For the sums over the Fermi surface, the phonons and their coupling were interpolated onto a much denser mesh.", "A transition temperature of zero means that none was found down to 0.1 K."], "caution": "Some of these results are doubtful; see the notes after them.", "structure": {"cell": {"a": 3.748, "b": 3.706, "c": 7.451}, "sites": [["Cu", "2e", 0.25, 0, 0.1118], ["Cu", "2e", 0.25, 0, 0.642], ["Cu", "2f", 0.25, 0.5, 0.8871], ["Ag", "2f", 0.25, 0.5, 0.3646]], "relaxed_in": "r²SCAN", "starting_structure": "a calculated one from the Open Quantum Materials Database"}, "values": {"electron_phonon_coupling_lambda": 0.15, "lambda_by_the_element_that_moves": {"Cu": 0.11, "Ag": 0.04}, "three_lowest_branches_share_of_lambda_percent": 22, "most_strongly_coupled_share_of_the_zone_that_gives_half_of_lambda_percent": 46, "superconducting_temperature_K": 0.0, "superconducting_temperature_at_other_mu_star_K": {"0.10": 0, "0.16": 0}, "superconducting_temperature_anisotropic_K": 0.0, "sommerfeld_coefficient_with_phonon_enhancement_mJ_per_K2_per_mol_of_formula_units": 3.0, "states_of_both_spins_at_fermi_level_per_eV_per_atom": 0.28, "plasma_energy_eV": 8.7, "root_mean_square_fermi_speed_1e6_m_per_s": 1.16, "coupling_weighted_logarithmic_mean_phonon_energy_meV": 15, "coupling_weighted_root_mean_square_phonon_energy_meV": 18, "lambda_times_mean_square_phonon_energy_meV2": 47, "phonon_energy_below_which_half_of_lambda_lies_meV": 16, "highest_phonon_energy_meV": 30}, "ground_state": {"method": "r²SCAN", "program": "dft", "energy_above_hull_meV_per_atom": 88, "magnetic_order": "none"}, "notes_on_the_results": {"notes": ["With an eighth of the points on the mesh for the Fermi surface, λ comes out within 1%. The full mesh's density of states is within 3% of the converged one. The phonons' own mesh wasn't refined. At q = (0, 0.5, 0), q = (0, 0.5, 0.5), q = (0.5, 0, 0), q = (0.5, 0, 0.5), q = (0.5, 0.5, 0) and q = (0.5, 0.5, 0.5) in the reciprocal axes of the cell that is given, where a distortion would double the primitive cell, the phonons are merely interpolated, so an instability there could be missed.", "The remaining notes are on the crystal's structure and ground state.", "Another structure of this formula, one from OQMD in space group P4/nmm, lies 31 meV per atom below the crystal."]}, "run_times": {"this_property": ["r²SCAN single point, 2 runs (8 atoms): 7 s (100 k-points) and 26 s (900 k-points) on 4 vCPUs (Intel Xeon).", "r²SCAN relaxation, 2 runs (8 atoms): 12 s (392 k-points, 8 steps) and 20 s (900 k-points, 6 steps) on 16 vCPUs (Intel Xeon).", "r²SCAN DFPT electron–phonon coupling with its ground state, Boltzmann resistivity and Eliashberg equations (8 atoms, 486 k-points, 18-point q-mesh, 9,216-point fine k- and q-mesh): 32 min on 60 vCPUs (Intel Xeon).", "Together these used 32 vCPU-hours."]}}